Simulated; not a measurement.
{"formula": "Sc5MgAg3", "space_group": "P6_3/mcm", "property": "orbital make-up of the electronic states", "method": {"name": "r²SCAN, with Löwdin's projections of the states", "program": "our DFT code", "known_error": "In our tests on 61 crystals, our DFT code and VASP agreed within 0.05 eV on a centre and 1 point on a share nine times in ten, but another choice of orbitals often changes a share by 10 to 60% of itself, and typically moves a centre by 0.1 eV, or by 0.3 for an early metal's d and 0.7 for a metal's p."}, "notes": ["Our DFT code projects the states on free atoms' orbitals, made orthogonal by Löwdin's method, and our own script averages over energy, so counts and shares are approximate.", "A shell's centre is the mean energy of the middle 80% of its filled states, over all its element's atoms, and its marks are the means around their 10% and 90% points. Its count includes its share of the bonds, so a formally empty shell has one too.", "Energies are from the Fermi level, and states are counted down to −12 eV, or −17 for Sc 3d. A shell may have gaps between its marks, so its centre is a mean and needn't be a level. Weight in a distant band can pull a mark far out, and the centre too.", "Densities of states are of both spins, and are converged to about 5%, except beside narrow peaks and in dips. Those at the Fermi level are averaged over about 0.1 eV, so beside a steep edge they take in its tail.", "The rest of the states lies in shells that aren't named, such as most elements' outer s, or in no orbital, as between the atoms. Most metals' empty p shells aren't projected on, so their neighbours' counts and shares take in part of that weight.", "The d shell of Sc is wide enough to take in part of the neighbours' states, so its weight in the filled states and at the Fermi level can be too high."], "caution": "The crystal's structure or ground state is in some doubt; see the notes after the results.", "structure": {"cell": {"a": 8.466, "c": 6.159}, "sites": [["Sc", "4d", "1/3", "2/3", 0], ["Sc", "6g", 0.3288, 0, 0.25], ["Mg", "2b", 0, 0, 0], ["Ag", "6g", 0.6573, 0, 0.25]], "relaxed_in": "r²SCAN", "starting_structure": "a calculated one from the Alexandria database"}, "values": {"filled_shells": {"Sc 3d": {"electrons_per_atom": 1.9, "centre_eV": -1.23, "lower_mark_eV": -4.4, "upper_mark_eV": -0.1}, "Ag 4d": {"electrons_per_atom": 9.7, "centre_eV": -5.25, "lower_mark_eV": -5.5, "upper_mark_eV": -4.9}}, "states_at_the_fermi_level_per_eV_per_atom": 1.18, "mean_states_per_eV_per_atom_in_ranges_from_the_fermi_level": {"−1.5 to 0 eV": 0.73, "−0.3 to 0 eV": 1.01, "0 to 0.3 eV": 1.3, "0 to 1.5 eV": 1.04}, "shares_at_the_fermi_level_percent": {"Sc 3d": 75, "Ag 4d": 2, "the rest": 22}, "states_at_the_fermi_level_per_eV_per_atom_of_its_element": {"Sc 3d": 1.59, "Ag 4d": 0.088}}, "ground_state": {"method": "r²SCAN", "program": "our DFT code", "energy_above_hull_meV_per_atom": 63, "magnetic_order": "ferromagnetic", "kind_of_order_is_decided_in_this_method": false}, "notes_on_the_results": {"notes": ["Within 1.5 eV of the Fermi level the density of states, per eV and atom and averaged over about 0.1 eV, is highest (1.40) at +0.65 eV. It stays above half of that from −0.83 to +1.13 eV. Within 1.5 eV of the Fermi level it is lowest (0.40) at −1.05 eV.", "The remaining notes are on the crystal's structure and ground state.", "The magnetic order is undecided, since the lowest states are too close to rank with confidence. DFT often gives a metal weak moments that the real one lacks, so this one's may not be real."]}, "run_times": {"this_property": ["Our DFT code, r²SCAN single point with density of states, 2 runs (18 atoms, 891-point k-mesh for the density of states, spin-polarised): 92 s (150 k-points) and 4.5 min (576 k-points) on 16 vCPUs (Intel Xeon)."]}}